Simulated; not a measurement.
{"material": "amorphous Si₄₈Y₃₆Ta₁₆ oxynitride with 34% N", "family": "silicate, aluminate and oxynitride glasses", "design": {"Al": 0, "Mg": 0, "Sr": 0, "La": 0, "Y": 36, "Sc": 0, "Ta": 16, "Ti": 0, "nitrogen": 34}, "nominal_atomic_percent": {"Si": 18.29, "Y": 13.72, "Ta": 6.1, "O": 40.85, "N": 21.04}, "method": "A learned potential (a NEP fitted to r²SCAN) cooled 13 melts of about 401 atoms from 3838 K at 7 K/ps in LAMMPS. Its dynamics became unstable in 3 more. Anions were kept from pairing in the melts, and any percentage of N in the name is of the anions. The densities and neighbours are the potential's, at 300 K, over the 13 that stayed amorphous. The mean coordination counts the anions around a cation, which lie within 2.1 Å of Si, 2.6 Å of Ta and 3 Å of Y, or 0.1 Å more for nitrogen. The neighbours are counted in the same way. The rest are means over small cells, which the potential quenched faster. r²SCAN in the DFT code relaxed the atoms without spin, in a cell whose volume the potential had set, and HSE06 was run on the result. A gap lies between a cell's highest filled and lowest empty levels at Γ, so tail and defect states count. The formation energy is from the elements' crystals and O₂ and N₂ molecules, with no correction. The quench is many orders of magnitude faster than any real melt's, and the glass has no hydrogen or pores, so a deposited film may be denser or lighter. This composition may crystallise, unmix or lose nitrogen when it is really melted.", "check_against_measurements": {"summary": "This method's density was compared with 56 measurements on bulk silicate, aluminate and oxynitride glasses, of which 23 were new after the potential's last refit. It was 4% low on average and 11% low at worst, in the only glass with Ta, and a change between two glasses was off by 3.7% (root mean square). Only one glass had Ti, and every one with nitrogen also had Mg, Sr, Sc, Y or La. The number density is the same quantity over the known mean mass, so it has the same errors. No deposited film was compared, and nor was any gap, formation energy or coordination number.", "properties": {"density": {"bar": "met", "least_change_taken_as_resolved": "8%"}, "number density": {"bar": "met", "least_change_taken_as_resolved": "8%"}}}, "density_g_per_cm3": {"mean": 4.741, "standard_error": 0.013}, "atoms_per_nm3": {"mean": 75.396, "standard_error": 0.199}, "mean_coordination": {"mean": 5.155, "standard_error": 0.012}, "formation_energy_ev_per_atom": {"mean": -2.552, "standard_error": 0.016}, "r2scan_gap_ev": {"mean": 2.859, "standard_error": 0.094}, "hse06_gap_ev": {"mean": 3.747, "standard_error": 0.105}, "each_glass_density_g_per_cm3": [4.768, 4.778, 4.677, 4.752, 4.763, 4.805, 4.682, 4.768, 4.746, 4.744, 4.655, 4.698, 4.796], "neighbours": {"Si": {"O": {"number": 2.173, "distance_angstrom": 1.65}, "N": {"number": 1.829, "distance_angstrom": 1.722}}, "Ta": {"O": {"number": 2.733, "distance_angstrom": 2.032}, "N": {"number": 2.572, "distance_angstrom": 2.028}}, "Y": {"O": {"number": 4.854, "distance_angstrom": 2.372}, "N": {"number": 1.768, "distance_angstrom": 2.515}}}, "small_cells": {"asked": 6, "relaxed": 6, "with_hse06": 6, "whose_relaxation_ended_early": 0, "with_crystalline_order": 0}, "run_times": ["a learned potential's quench at 7 K/ps in LAMMPS, 4 melts to a run, 4 runs (401 to 402 atoms): 4,578 to 5,426 s each on 4 vCPUs (AMD EPYC).", "a learned potential's quench of 6 small cells in LAMMPS (79 atoms): 362 s on 4 vCPUs (AMD EPYC).", "r²SCAN relaxation, 6 runs (79 to 81 atoms): 38 to 47 s each on 16 vCPUs (AMD EPYC).", "r²SCAN single point, 6 runs (79 to 81 atoms): 7 to 25 s each on 16 vCPUs (AMD EPYC, Intel Xeon).", "HSE06 single point, 6 runs (79 to 81 atoms): 16 to 26 s each on 16 vCPUs (AMD EPYC, Intel Xeon)."]}